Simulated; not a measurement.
{"formula": "La2SiO4Se", "space_group": "Pbcm", "property": "Seebeck coefficient against doping and temperature", "of": {"carriers": "electrons"}, "method": {"name": "Boltzmann equation at a constant relaxation time, on r²SCAN's bands with spin–orbit coupling", "program": "The DFT code and BoltzTraP2 26.3.1", "known_error": "In our only tests with gaps over 1 eV in r²SCAN, on three oxides and TiCoSb, whose gaps reach 2.2 eV, it fell short of all 14 measured coefficients, typically by a third. Our checks add no k-points between the lines that a note describes, so a value can occasionally be off by several times what they show, above all where many bands cross near an edge, as in a supercell."}, "notes": ["Each mass is that of one parabolic band with as many electrons and the same conductivity or Seebeck coefficient.", "The values without an axis are for grains of all orientations side by side.", "While one sign of carrier conducts, the coefficient depends on how the relaxation time changes with energy, and not on its length. The second set of values has scattering in proportion to the density of states, which in doped crystals missed measurements by more, nearly always falling short, and sometimes had the wrong sign.", "Doping only moves the Fermi level in the static crystal's bands, which is crude at 10²¹ per cm³. Phonon drag and polarons are left out, and whether the crystal can be so doped or so heated isn't calculated.", "The remaining notes are on the crystal's structure and ground state.", "The gap in r²SCAN is typically 20 to 30% too narrow, by our tests."], "caution": "Some of these results are doubtful; see the notes after them.", "values": {"net_doping_per_cm3": [1e+18, 1e+19, 1e+20, 1e+21], "seebeck_coefficient_microvolt_per_K": {"300 K": [-677, -479, -285, -114], "600 K": [-796, -598, -400, -206], "900 K": [-854, -656, -457, -260]}, "seebeck_coefficient_with_scattering_by_density_of_states_microvolt_per_K": {"300 K": [-606, -408, -212, -29], "600 K": [-732, -534, -335, -138], "900 K": [-795, -596, -398, -199]}, "seebeck_coefficient_by_axis_microvolt_per_K": {"a": {"300 K": [-689, -491, -297, -124], "600 K": [-798, -599, -401, -206], "900 K": [-847, -649, -451, -252]}, "b": {"300 K": [-665, -467, -272, -97], "600 K": [-786, -587, -389, -196], "900 K": [-847, -649, -451, -254]}, "c": {"300 K": [-667, -469, -275, -111], "600 K": [null, null, null, null], "900 K": [null, null, null, null]}}, "conductivity_over_relaxation_time_1e18_per_ohm_m_s": {"300 K": [0.0027, 0.027, 0.26, 1.6], "600 K": [0.00073, 0.0073, 0.072, 0.61], "900 K": [0.00035, 0.0035, 0.035, 0.32]}, "conductivity_over_relaxation_time_by_axis_1e18_per_ohm_m_s": {"a": {"300 K": [0.004, 0.04, 0.38, 2.5], "600 K": [0.0011, 0.011, 0.11, 0.97], "900 K": [0.00054, 0.0054, 0.053, 0.49]}, "b": {"300 K": [0.0025, 0.025, 0.23, 1.4], "600 K": [0.00061, 0.0061, 0.059, 0.5], "900 K": [0.00028, 0.0028, 0.028, 0.25]}, "c": {"300 K": [0.0017, 0.017, 0.15, 0.9], "600 K": [null, null, null, null], "900 K": [null, null, null, null]}}, "fermi_level_above_the_conduction_band_bottom_eV": {"300 K": [-0.15, -0.09, -0.03, 0.04], "600 K": [-0.4, -0.28, -0.16, -0.04], "900 K": [-0.67, -0.49, -0.31, -0.13]}, "conductivity_mass_in_electron_masses": {"300 K": [10, 10, 11, 18], "600 K": [39, 39, 39, 46], "900 K": [81, 81, 82, 89]}, "seebeck_mass_in_electron_masses": {"300 K": [4.2, 4.2, 4.2, 4.2], "600 K": [5.2, 5.2, 5.2, 5.1], "900 K": [5.4, 5.4, 5.4, 5.3]}, "highest_power_factor_over_relaxation_time_1e10_W_per_m_K2_s": {"300 K": 2.7, "600 K": 2.6, "900 K": 2.2}, "doping_at_that_power_factor_per_cm3": {"300 K": 4e+20, "600 K": 1e+21, "900 K": 1e+21}, "seebeck_coefficient_at_that_power_factor_microvolt_per_K": {"300 K": -186, "600 K": -206, "900 K": -260}, "gap_of_these_bands_eV": 2.87}, "structure": {"cell": {"a": 6.303, "b": 7.346, "c": 11.221}, "sites": [["La", "4c", 0.1067, 0.25, 0], ["La", "4d", 0.3754, 0.5381, 0.25], ["Si", "4c", 0.6114, 0.25, 0], ["O", "8e", 0.2341, 0.5789, 0.0325], ["O", "8e", 0.4529, 0.2313, 0.6154], ["Se", "4d", 0.0803, 0.8989, 0.25]], "relaxed_in": "r²SCAN", "starting_structure": "a calculated one from the Materials Project"}, "ground_state": {"method": "r²SCAN", "program": "dft", "energy_above_hull_meV_per_atom": 0, "magnetic_order": "none"}, "notes_on_the_results": {"notes": ["The electrons are so heavy that they may hop rather than move in bands, which the calculation assumes.", "The bands have a gap of 2.87 eV, against a gap of 2.89 eV without spin–orbit coupling. r²SCAN puts empty f bands too low and filled ones too high, so these results would be unreliable if the narrow f bands of La lay near a band edge, which this calculation doesn't tell.", "Within 0.3 eV of their bottom, the conduction bands have minima at the zone-boundary point k = (0.5, 0, 0) (one valley), at the zone-boundary point k = (0.5, 0, 0.5) (one valley, 0.05 eV higher), at the zone-boundary point k = (0.5, 0, 0) (one valley, 0.11 eV higher), at the zone-boundary point k = (0.5, 0, 0.5) (one valley, 0.12 eV higher) and further off at other points. Here k is in the reciprocal axes of the conventional cell. Valleys with a barrier of under 15 meV between them count as one. Where two bands cross, the interpolation can make the crossing look like a valley.", "The sums count the calculated bands' states within 1.2 eV of the band edges, with BoltzTraP2's limit on the Fermi function's argument (fd._FD_XMAX) set to 60. For the second set, our script finds the mean squared velocity at each energy in bins of 0.005 meV, on up to eight randomly shifted k-meshes. Some of the higher conduction bands in that range were left out, which can make the values at 900 K slightly off.", "BoltzTraP2 interpolated the bands from 249 k-points that symmetry leaves distinct, and misses further points near the edges by about 1 meV. The crystal's lattice planes lie up to 11.2 Å apart, so each k-point near a band edge was put on a line of 12 across the zone, at right angles to those planes. As a check, the sums were repeated with lines of half as many, and with a Fourier series that is smoother from one line to the next, each time with other random shifts. That changes the given tables of Seebeck coefficients and conductivities by 5% or less, with a coefficient's size taken as at least 86 μV/K and at most 500. Any that it changes by over 5%, or doesn't give, is null, as is an axis's coefficient wherever its conductivity is. So is any mass or power factor that rests on one, or itself changes by over 10%, or whose best doping isn't settled.", "The highest power factor is sought among the dopings of 10¹⁷ to 10²¹ per cm³ that give the coefficient the carriers' own sign, and leave the Fermi level within 0.5 eV of the gap. At 600 and 900 K it is still rising at one of those limits."]}, "run_times": {"this_property": ["r²SCAN+SOC single point with band energies, 3 runs (32 atoms, 16 k-points): from 46 s (bands at 24 k-points) to 2.1 min (bands at 112 k-points) on 16 vCPUs (AMD EPYC), summing to 5.0 min.", "r²SCAN+SOC single point with band energies (32 atoms, 16 k-points, bands at 77 k-points): 4.1 min on 16 vCPUs (Intel Xeon).", "BoltzTraP2, band interpolation and Boltzmann transport, 3 runs (32 atoms, 38 bands): from 20 s (194 irreducible k-points) to 21 s (249 irreducible k-points) on 4 vCPUs (AMD EPYC), summing to 61 s.", "BoltzTraP2, band interpolation and search for valleys (32 atoms, 38 bands, 178 irreducible k-points): 2 s on 4 vCPUs (Intel Xeon).", "Together these used 2.5 vCPU-hours."]}}